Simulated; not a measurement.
{"formula": "NaOsO3", "space_group": "Pnma", "property": "band gap", "method": {"name": "HSE06, without phonons or spin–orbit coupling", "program": "dft", "known_error": "In our one test on a magnet of a 4d or 5d metal HSE06's gap was about 2 eV wider than the measured one, and in 44 magnetic insulators of 3d metals it missed by 0.7 eV on average."}, "notes": ["HSE06's band edges were sought on its k-mesh, at points where the ground state's bands lie at or near their edges, and where its own levels pointed to a narrower gap. So a place that symmetry doesn't fix is usually taken from those bands, and is only rough.", "Spin–orbit coupling, which is left out, may change this gap.", "Coordinates of k are in the reciprocal axes of the conventional cell.", "The remaining notes are on the crystal's structure and ground state.", "A real form can lie above another if it is made at high pressure or temperature. DFT can also misrank two forms, as r²SCAN puts rutile above anatase, and hcp Co above bcc.", "The magnetic orders were compared without spin–orbit coupling, which is strong on Os, and can change which is lowest.", "r²SCAN can choose the wrong magnetic order, or give one to a crystal that really has none."], "caution": "Some of these results are doubtful; see the notes after them.", "values": {"band_gap_eV": 1.69, "gap_type": "indirect", "valence_top_at": "near k = (0.03, 0.08, 0.2)", "conduction_bottom_at": "near k = (0.25, 0, 0.25)", "least_direct_gap_eV": 1.76, "least_direct_gap_at": "near k = (0.26, 0.03, 0.26)", "band_gap_with_spin_orbit_eV": null}, "structure": {"cell": {"a": 5.376, "b": 7.562, "c": 5.314}, "sites": [["Na", "4c", 0.0387, 0.25, 0.491], ["Os", "4a", 0, 0, 0], ["O", "4c", 0.4869, 0.25, 0.5813], ["O", "8d", 0.2087, 0.5413, 0.7071]], "relaxed_in": "r²SCAN", "starting_structure": "a calculated one from the Materials Project"}, "measured": ["The measured band gap is 0.102 eV, extrapolated to 0 K, by optical conductivity, taken here to be of the form with space group Pnma (quoted by Vale et al., arXiv:1805.03176, 2018).", "A measured gap includes the effects of vibrations and of spin–orbit coupling, which usually narrow it, and an optical one is lower again by the exciton's binding. Where the gap is indirect, a value that isn't said to be direct or indirect may be the lowest direct gap."], "ground_state": {"method": "r²SCAN", "program": "dft", "energy_above_hull_meV_per_atom": 7, "band_gap_eV": 0.59, "band_gap_with_spin_orbit_eV": 0.37, "magnetic_order": "antiferromagnetic"}, "notes_on_the_results": {"notes": ["At their nearest, the two edges' k-points lie 0.27 Å⁻¹ apart.", "HSE06 can hold up moments and open a false gap in a compound of a 4d or 5d metal that is really a metal, as many ruthenates and molybdates are.", "HSE06 with spin–orbit coupling isn't set up here for magnets. The change that the coupling makes in r²SCAN would leave a gap of 1.46 eV, but what it does to this partly filled shell there needn't hold in HSE06.", "The remaining notes are on the crystal's structure and ground state.", "The crystal lies 7 meV per atom above another structure of this formula, one from our own calculations in space group P2_1/m."]}, "run_times": {"this_property": ["HSE06 single point with band energies (20 atoms, 32 k-points, bands at 6 k-points, spin-polarised): 45 s on 16 vCPUs (AMD EPYC)."]}}